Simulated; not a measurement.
{"property": "capture of carriers at a defect's level", "host": "4H-SiC", "formula": "SiC", "space_group": "P6_3mc", "defect": "S on a site of C next to a vacancy of C", "symbol": "S_C–v_C", "level": "(+2/+1)", "lies_on": "the hexagonal site of C and the quasi-cubic site of C", "series": ["Capture at the levels of S_C–v_C in 4H-SiC", "Capture at the (+2/+1) level of S_C in 4H-SiC, alone and with a neighbouring defect", "Capture at the (+2/+1) level of v_C in 4H-SiC, alone and with a neighbouring defect"], "method": "Every value is calculated by DFT, and not measured, in our plane-wave PAW DFT code. Each is under its method's name: the screened hybrid HSE06; DD-r²SCAN, which is r²SCAN with a share of 1/ε∞ = 0.151 of unscreened exact exchange; the middle-range hybrid HISS; or plain r²SCAN, whose gap is too narrow. The cell has 160 sites, on r²SCAN's lattice, with a shifted 2×2×2 k-mesh and smooth cutoffs centred on 390 eV (HSE06, DD-r²SCAN, HISS and r²SCAN). Each charge's start came from a search of many sites, shapes and spins in r²SCAN and HSE06, on an earlier build. HSE06 relaxed those starts. To find two states that a downhill path joins, one charge's structure is then given the other charge and relaxed. Each method relaxed both states at those spins, and followed each along the line through the minima, with closed shells kept unpolarised. Lower electronic states were searched for at both minima's structures, and not at the other points. The points take a looser SCF tolerance than the default, which moved a test's energy by under 0.2 meV. Where the carrier leaves its orbital on the defect, the difference of the two curves is extended as a straight line. Levels have Kumagai and Oba's correction (Phys. Rev. B 89, 195205), and count from that method's own band edges. The ions beyond the cell are added, as a second vibration that a point charge displaces, to the relaxation energies, Huang–Rhys factors, light, barriers and cross-sections. Cross-sections follow Alkauskas, Yan and Van de Walle (Phys. Rev. B 90, 075202), on each method's anharmonic curves. All take HSE06's electron–phonon coupling with the bands within 26 meV of the edge, uncorrected for the cell's charge, and a point charge's Sommerfeld factor at HSE06's harmonic mean mass. That analysis is by our own code. There is no spin–orbit coupling, dispersion term, vibrational entropy or narrowing of the gap by vibrations.", "lab_check": {"result": "This kind missed most of the marks that were set before it was compared with measurements. Only its levels passed. The figures are HSE06's, mostly for Si, Ge and GaN, and no gate oxide or silicon nitride was checked.", "levels": "Passed in HSE06 and DD-r²SCAN, and missed in the other two. 55 of 57 were found, and missed by 0.13 eV on average (10% of the gap), and by up to 0.67. DD-r²SCAN's missed by 0.13, HISS's by 0.18 and r²SCAN's by 0.28. Differences within a host missed by 0.14 eV, which is 90% of their mean size, though those over 0.2 eV had the right sign in 93% of pairs. The only three in oxides (Ga₂O₃ and ZnO) were all about 0.4 eV too shallow (34 to 71% of their depth). HSE06's gaps of GaN and AlN are 8% too narrow, and the other hybrids' 5 to 16% too wide. Oxides' gaps may be further off.", "relaxation_energies": "Missed. 20 were too large by 0.17 eV on average (53% of the measured mean), as an offset and not a factor, and the other hybrids' were larger still. In GaN about 0.07 eV of that comes from how the measured ones are defined. Changes within a host were good to 28%, and those over 0.1 eV had the right sign in 96% of pairs. Ten phonon energies were 37% too low, largely as they leave out the ions beyond the cell.", "light": "Missed. All 16 energies were too low, by 0.45 eV on average (17%; DD-r²SCAN's missed by 12% and HISS's by 11%) and by up to 1.3 in ZnO, though changes over 0.2 eV within a host all had the right sign. Ten widths in GaN were within 11% on average, but their order was unreliable.", "cross_sections": "Missed badly. 30 of 44 got a value. The 16 that release under three times their relaxation energy were off by a median factor of 10, and by up to 10⁵. The other 14 were off by a median factor of about 6,000, and by up to 10¹⁰ or more, nearly all too low, as were all 7 at attractive centres.", "barriers": "Missed. The cross-sections' own had a value for only 11, which missed by 0.02 eV on average, or as much as their size. Of the 16 classical barriers on the curves, 8 were under 0.1 eV, and the rest were 0.12 to 2.3 eV. So a high barrier or a small cross-section here doesn't show that the real capture is slow."}, "known_error": "A random sample, of 69 levels of 25 defects, was repeated in HSE06 in a cell about twice as large, at one k-point. In gaps over 2 eV the levels moved by 0.3% of the gap on average, the relaxation energies by 1.5% of their mean and the barriers by 5% of theirs. In narrower gaps those were 1.3%, 7% and 27%, the last mostly in a few cases. Cross-sections typically moved under twofold, but at worst by over 10⁵ (in Ge). By the later, fuller set of those repeats, about one in nine distances between the minima, and one in seven Huang–Rhys factors, moved by 10% or more. Searching 26 crossings in all coordinates changed their barriers by about 20% of their mean, and lowered 5 by over 0.1 eV. In a small cell, VASP's HSE06 repeated 172 sums of the two relaxation energies to 0.3% of their mean in the wider gaps, and to 0.5% in the narrower. In one more it ended in another electronic state, and was 55% higher. A barrier that rests on an extended curve is rough. Searching 61 defects again, with three times the random moves, found a lower state at 7 of their 183 stable charges (4%).", "definitions": "Q is the mass-weighted distance along the straight line from the higher charge's minimum (x = 0) to the lower's (x = 1). A charge's relaxation energy is its energy at the other's structure above its own minimum. Its phonon energy is from the cell's curvature along Q about that minimum, and its Huang–Rhys factor counts the phonons in its relaxation. A barrier on the curves is the least classical energy at which the two states meet, with the carrier at its band's edge. Tunnelling or a crossing off the line can make a real activation energy far lower, and a repulsive centre's field adds to it. Marcus's is (released − λ)²/4λ, for the mean relaxation energy λ, where the two are within twofold. A capture is inverted if it releases more than the final charge's relaxation energy. Light's energies are vertical ones, between the level and that band's edge. They're given where they lie in the gap and both charges keep the carrier on the defect, and don't show that it glows. A width is at half height, for a Gaussian. It takes one vibration along the line for all those in the cell, and so is narrower than they would give wherever soft and stiff ones both take part. A cross-section is for direct capture by many phonons alone, into one final structure, and is the coefficient over √(3kT/m), with the density-of-states mass. It leaves out capture through excited or hydrogen-like states, other vibrations, Auger capture and light, so a real one can be far larger. The carrier is taken to be in its band, though many oxides trap holes by themselves. A host's atom between the sites, with an empty site beside it, has sometimes just swung aside by about 1 Å, with its bonds whole. A small v is a vacancy.", "band_gap_eV": {"HSE06": 3.14, "DD-r²SCAN": 3.5, "HISS": 3.68, "r²SCAN": 2.61}, "level_above_valence_band_eV": {"HSE06": 1.51, "DD-r²SCAN": 1.58, "HISS": 1.82, "r²SCAN": 1.07}, "distance_between_the_minima_u½Å": {"HSE06": 2.84, "DD-r²SCAN": 2.74, "HISS": 3.06, "r²SCAN": 2.6}, "longest_move_of_an_atom_Å": {"HSE06": 0.4, "DD-r²SCAN": 0.39, "HISS": 0.43, "r²SCAN": 0.37}, "part_of_each_relaxation_energy_from_ions_beyond_the_cell_eV": 0.09, "states": [{"charge": 2, "net_spin_μB": 0, "structure_in_HSE06": "One S lies on a 4-fold site of C, with 4 Si at 2.17 to 2.39 Å. A 4-fold site of C is empty, 2.94 Å from the S. Of the host's other atoms, these have drawn together: Si–Si from 3.08 to 2.42 Å.", "relaxation_energy_eV": {"HSE06": 0.67, "DD-r²SCAN": 0.67, "HISS": 0.75, "r²SCAN": 0.61}, "phonon_energy_meV": {"HSE06": 26, "DD-r²SCAN": 27, "HISS": 27, "r²SCAN": 27}, "Huang_Rhys_factor": {"HSE06": 23.0, "DD-r²SCAN": 22.0, "HISS": 25.0, "r²SCAN": 20.0}}, {"charge": 1, "net_spin_μB": 1, "structure_in_HSE06": "One S lies on a 4-fold site of C, with 4 Si at 2.15 to 2.44 Å. A 4-fold site of C is empty, 3.01 Å from the S. Of the host's other atoms, these have drawn together: Si–Si from 3.08 to 2.33 Å.", "relaxation_energy_eV": {"HSE06": 0.77, "DD-r²SCAN": 0.78, "HISS": 0.88, "r²SCAN": 0.71}, "phonon_energy_meV": {"HSE06": 32, "DD-r²SCAN": 32, "HISS": 33, "r²SCAN": 32}, "Huang_Rhys_factor": {"HSE06": 22.0, "DD-r²SCAN": 22.0, "HISS": 25.0, "r²SCAN": 20.0}}], "electron_capture": {"reaction": "S_C–v_C(+2) + e⁻ → S_C–v_C(+1)", "centre": "attractive", "energy_released_eV": {"HSE06": 1.63, "DD-r²SCAN": 1.92, "HISS": 1.86, "r²SCAN": 1.54}, "barrier_rests_on_an_extended_curve_in": "HSE06, DD-r²SCAN, HISS and r²SCAN", "Marcus's_barrier_eV": {"HSE06": 0.29, "DD-r²SCAN": 0.5, "HISS": 0.33, "r²SCAN": 0.29}, "emitted_light_eV": {"HSE06": 0.86, "DD-r²SCAN": 1.14, "HISS": 0.98, "r²SCAN": 0.83}, "its_width_at_0_K_eV": {"HSE06": 0.36, "DD-r²SCAN": 0.38, "HISS": 0.37, "r²SCAN": 0.37}, "absorbed_light_that_frees_the_carrier_eV": {"HSE06": 2.3, "DD-r²SCAN": 2.59, "HISS": 2.61, "r²SCAN": 2.14}, "doubts_on_the_cross_section": "An attractive centre often captures much faster through its hydrogen-like states.", "direct_multiphonon_cross_section_at_300_K_cm²": {"HSE06": 3.7e-18, "DD-r²SCAN": 6.8e-20, "HISS": 8e-19, "r²SCAN": 6.1e-18}, "its_range_among_the_hybrids_in_decades": 1.7, "in_HSE06": {"coupling_eV_per_u½Å": 0.0046, "coupling_taken_at": "S_C–v_C(+1)", "Sommerfeld_factor_at_300_K": 19.0, "coefficient_at_300_K_cm³_per_s": 7.4e-11, "cross_section_cm²": {"150 K": 2.1e-18, "450 K": 7.9e-18}, "its_activation_energy_near_300_K_eV": 0.04}}, "hole_capture": {"reaction": "S_C–v_C(+1) + h⁺ → S_C–v_C(+2)", "centre": "repulsive", "energy_released_eV": {"HSE06": 1.51, "DD-r²SCAN": 1.58, "HISS": 1.82, "r²SCAN": 1.07}, "Marcus's_barrier_eV": {"HSE06": 0.22, "DD-r²SCAN": 0.25, "HISS": 0.31, "r²SCAN": 0.07}, "emitted_light_eV": {"HSE06": 0.84, "DD-r²SCAN": 0.91, "HISS": 1.07, "r²SCAN": 0.47}, "its_width_at_0_K_eV": {"HSE06": 0.36, "DD-r²SCAN": 0.36, "HISS": 0.37, "r²SCAN": 0.34}, "absorbed_light_that_frees_the_carrier_eV": {"HSE06": 2.28, "DD-r²SCAN": 2.36, "HISS": 2.7, "r²SCAN": 1.78}, "direct_multiphonon_cross_section_at_300_K_cm²": {"HSE06": 2.9e-20, "DD-r²SCAN": 9.8e-21, "HISS": 1e-21, "r²SCAN": 3.8e-18}, "its_range_among_the_hybrids_in_decades": 1.5, "in_HSE06": {"coupling_eV_per_u½Å": 0.031, "coupling_taken_at": "S_C–v_C(+2)", "Sommerfeld_factor_at_300_K": 0.0028, "coefficient_at_300_K_cm³_per_s": 2.7e-13, "cross_section_cm²": {"150 K": 2.1e-21, "450 K": 1.6e-19}, "its_activation_energy_near_300_K_eV": 0.1}}, "agreement_between_methods": {"the_level_lies": {"in the gap's lower half": "HSE06, DD-r²SCAN, HISS and r²SCAN"}, "the_lower_barrier_on_the_curves_is": {"the electron's": "HSE06 and HISS", "neither, within 0.05 eV or both too high": "DD-r²SCAN", "the hole's": "r²SCAN"}, "the_electron's_capture_is": {"inverted": "HSE06, DD-r²SCAN, HISS and r²SCAN"}, "the_hole's_capture_is": {"inverted": "HSE06, DD-r²SCAN, HISS and r²SCAN"}, "range_of_λ_among_the_hybrids_as_percent_of_its_mean": 13}, "atoms_in_HSE06": {"orbital_that_takes_the_carrier": "By Löwdin's projections at x = 0.5 and one k-point, which can make like atoms differ, it has 26% on Si3 (mostly p), 25% on Si2 (mostly p) and 6% on Si1 (mostly p), and 6% on the half of the atoms that is furthest from the defect.", "bonds_and_near_distances_that_change_most_Å_from_+2_to_+1": ["Si2–Si1 3.069 → 2.663", "Si1–Si3 3.073 → 2.672", "Si2–Si3 2.945 → 3.128", "Si1–C3 1.867 → 2.012", "Si1–C4 1.866 → 2.012", "Si4–Si1 2.424 → 2.327", "Si8–C1 1.937 → 1.875", "Si9–C2 1.936 → 1.874", "Si2–C5 1.862 → 1.910"], "shortest_distances_between_a_vacancy's_neighbours_Å": ["Si–Si 2.42 → 2.33 (3.08 in the perfect crystal)", "Si–Si 3.07 → 2.66 (3.08 in the perfect crystal)", "Si–Si 3.07 → 2.67 (3.08 in the perfect crystal)", "Si–Si 2.94 → 3.13 (3.08 in the perfect crystal)", "Si–Si 3.29 → 3.27 (3.08 in the perfect crystal)", "Si–Si 3.29 → 3.27 (3.08 in the perfect crystal)"], "columns": "atom | place at x = 0, in Å from the defect's middle | move to x = 1, in Å | moments at x = 0 and 1, in μB | Bader charges likewise", "nearest_atoms": ["S1 | -0.74 -0.43 1.19 | -0.03 -0.02 0.06 | 0.00 0.00 | -1.56 -1.58", "Si1 | -0.67 -0.38 -1.20 | 0.34 0.20 0.07 | 0.00 0.13 | 1.67 1.41", "Si2 | 0.84 2.19 -0.47 | -0.17 0.01 -0.02 | 0.00 0.19 | 2.15 2.07", "Si3 | 2.32 -0.36 -0.47 | -0.07 -0.15 -0.03 | 0.00 0.20 | 2.15 2.07", "Si4 | 0.56 0.32 -3.17 | 0.04 0.02 -0.03 | 0.00 0.03 | 2.32 2.08", "Si5 | 0.97 0.56 2.09 | -0.02 -0.01 -0.01 | 0.00 0.01 | 2.85 2.85", "Si6 | -2.53 0.55 2.03 | 0.00 0.00 0.01 | 0.00 0.00 | 2.84 2.85", "Si7 | -0.79 -2.46 2.03 | 0.00 0.00 0.01 | 0.00 0.00 | 2.84 2.85", "C1 | -0.74 3.02 -1.18 | -0.07 0.10 -0.01 | 0.00 0.05 | -2.78 -2.84", "C2 | 2.25 -2.16 -1.18 | 0.05 -0.11 -0.01 | 0.00 0.05 | -2.78 -2.84", "C3 | -0.77 -2.25 -1.26 | 0.07 0.09 0.01 | 0.00 0.04 | -2.83 -2.75", "C4 | -2.33 0.45 -1.26 | 0.11 0.02 0.01 | 0.00 0.04 | -2.83 -2.75", "C5 | 2.31 3.09 -1.18 | -0.06 -0.05 0.00 | 0.00 0.01 | -2.84 -2.82", "Si8 | -0.78 4.86 -0.56 | -0.02 0.03 0.00 | 0.00 0.02 | 2.83 2.86", "Si9 | 3.82 -3.10 -0.56 | 0.01 -0.03 0.00 | 0.00 0.02 | 2.83 2.86"]}, "curves_in_HSE06": {"columns": "x | Q in u½Å | the cell's energy in eV above its own minimum, of S_C–v_C(+2) | of S_C–v_C(+1). Brackets mark a point that the curve leaves out, as one charge's electrons are changing their state there or before it, and a dash one that wasn't obtained.", "points": ["-1.66 | -4.71 | 2.586 | –", "-1.25 | -3.54 | 1.406 | –", "-0.86 | -2.45 | 0.630 | –", "-0.49 | -1.39 | 0.184 | (1.173)", "0.00 | 0.00 | 0.000 | 0.682", "0.25 | 0.71 | 0.038 | 0.417", "0.50 | 1.42 | 0.144 | 0.203", "0.75 | 2.13 | 0.320 | 0.056", "1.00 | 2.84 | 0.578 | 0.000", "1.40 | 3.99 | 1.214 | 0.180", "1.73 | 4.90 | 1.948 | 0.622", "2.07 | 5.86 | 2.972 | 1.410", "2.42 | 6.86 | (4.355) | 2.611"]}, "host_crystal": {"primitive_cell_Å": ["3.0779 0.0000 0.0000", "-1.5390 2.6655 0.0000", "0.0000 0.0000 10.0772"], "supercell_matrix": [[0, 4, 0], [2, -1, -1], [-5, -2, 0]], "nearest_image_Å": 12.3, "means_over_directions_in_r²SCAN": {"optical_permittivity": 6.64, "static_permittivity": 10.0, "mean_longitudinal_optical_phonon_meV": 121}, "masses_of_one_band_and_valley_in_HSE06": {"electron": {"density_of_states": 0.35, "harmonic_mean": 0.34}, "hole": {"density_of_states": 1.6, "harmonic_mean": 0.68}}}, "run_times": ["HSE06 relaxation and search for lower electronic states in our DFT code, 3 runs (159 atoms): 22 s each on one H100.", "HSE06 in our DFT code: both charges' relaxations, the points of both curves, and the searches for lower electronic states (159 atoms): 153 s on one H100.", "HSE06 relaxation of the perfect supercell, and band edges in the primitive cell, in our DFT code (160 atoms): 12 s on one H200.", "HSE06 electron–phonon couplings with the band edges in our DFT code (159 atoms): 104 s on one H100.", "DD-r²SCAN in our DFT code: both charges' relaxations, the points of both curves, and the searches for lower electronic states (159 atoms): 240 s on one H100.", "DD-r²SCAN relaxation of the perfect supercell, and band edges in the primitive cell, in our DFT code (160 atoms): 15 s on one H100.", "HISS in our DFT code: both charges' relaxations, the points of both curves, and the searches for lower electronic states (159 atoms): 207 s on one H100.", "HISS relaxation of the perfect supercell, and band edges in the primitive cell, in our DFT code (160 atoms): 33 s on one H200.", "r²SCAN in our DFT code: both charges' relaxations, the points of both curves, and the searches for lower electronic states (159 atoms): 897 s on 32 vCPUs (AMD EPYC 9755).", "r²SCAN relaxation of the perfect supercell, and band edges in the primitive cell, in our DFT code (160 atoms): 17 s on 32 vCPUs (AMD EPYC)."]}